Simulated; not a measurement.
{"fragment": "CH3", "formula": "CH3", "covered_by": "PF3*, 5 in the cell, or 4.0 a nm²", "face": "tetragonal MoSi₂(112)", "about": "Part of a network of reactions for the thermal atomic layer deposition of MoSi2 on itself. The slab was cut from the crystal at rev-vdW-DF2's lattice (a = 3.215, c = 7.867 Å), and is 8.3 Å thick, with its lowest 57% of atoms held and Si outermost. In rev-vdW-DF2 it had the lowest surface energy of 19 endings of 9 low-index faces that aren't polar, each in its smallest cell, at chemical potentials midway between those of the film's equilibria with its two neighbouring solids. In rev-vdW-DF2's tests of this slab with Cl, CO and an adatom, a finer k-mesh than the energies' moved an energy of adsorption by up to 0.02 eV (1.8%), a wider cell (where the site was the same) by 0.03 eV (2.3%), and more held layers by 0.09 eV (7.4%), where the percentages are of those energies' mean size. Its outer atoms shift off their symmetric places, in patterns that lie within 0.02 eV a cell of one another. The film is taken to be this form of the crystal, though it may grow in another, or be amorphous.", "method": "Plane-wave PAW DFT in our DFT code. rev-vdW-DF2 made the structures and vibrations, from starts that learned potentials proposed, and r²SCAN+rVV10, optB88-vdW and RPBE are single points on those structures. optB88-vdW is close kin to rev-vdW-DF2, so their agreement shows little. RPBE has no dispersion, so it binds large fragments too weakly, to the slab and to each other. A star marks what is adsorbed. Energies are electronic, with no zero-point energy unless they say so. PET-MAD ran with D3 dispersion. The slab is Mo24Si60, with its lowest 48 atoms held, in a cell of 1.24 nm² by 25 Å, with a dipole correction. Its k-mesh is 2×2 shifted for structures and 3×3 for energies, which are extrapolated from a Gaussian smearing of 0.2 eV. Each energy had a search for lower electronic states. rev-vdW-DF2's also tested for a magnet, and the other methods have spin only where it found one. In a bond or a structure the slab's atoms are marked (s) and the layer's (l), and z is from the slab's highest atom under the layer alone. Atoms count as bonded within 1.22 times the sum of their covalent radii plus 0.1 Å, and hollows of different stacking aren't told apart. Wavenumbers are with the slab held still, so by the reduced mass the stretch of a bond to one of its atoms is too low, by up to about half where that atom is much the lighter. The layer is held still too, so the stretch of a heavy atom's bond to one of its light atoms can be several times too low. The layer's copies are spectators, and whatever the equation names is added to them. Every structure has that same count, which stay whole on the slab but are arranged anew, and its energy is taken against the layer alone, as its own search arranged it, which needn't be the lowest way. What is added can squeeze the spectators into the rest of a small cell, which can cost more than on a wide face at this coverage. Only a metal atom that is added, bare or in a complex, may bond to spectators, and not if one of its ligands is their like. Any other bond to one counts as another species, and so as another step. Whether such a layer would form, or last at a process's temperature, isn't tested here.", "the_layer_alone_in_rev-vdW-DF2": {"copies_by_their_bonds": {"P to 1 Si": 3, "P to 1 Mo and 1 Si": 2}}, "known_errors": ["Against 9 binding energies of H, O and small molecules on Ru, Rh and Ir, derived from measurements, the mean absolute error was 0.33 eV (29% of the mean size) in rev-vdW-DF2, 0.49 (43%) in r²SCAN+rVV10, 0.33 (29%) in optB88-vdW and 0.29 (25%) in RPBE. In rev-vdW-DF2, all of them were too strong. RPBE's error is mostly that of NH₃ and two alkanes, which it binds too weakly or not at all. In rev-vdW-DF2, 7 differences between them of over 0.2 eV (0.61 on average) were 25% off, and 100% had the right sign. So rev-vdW-DF2 missed our pass mark (0.2 eV and 25%, with differences under 50% off and 85% right in sign). Trends between faces are barely tested. No measured case had a halogen, a precursor or a large ligand, or was on Mo or a compound.", "That check is of clean faces. Among spectators only two values were checked, water's binding among O on Ru and CO's barrier to burning among O on Rh (with 0.44 of a layer, against the measured 0.5), and the mean absolute error was 0.18 eV (20% of the mean size) in rev-vdW-DF2, 0.33 (37%) in r²SCAN+rVV10, 0.18 (21%) in optB88-vdW and 0.27 (30%) in RPBE. These are too few for a pass.", "A lower arrangement may exist. A fragment that is no step's reactant has seldom had such a start.", "Of 161 random states and tops on covered faces, a search twice as long from another seed found one lower by over 0.1 eV for 29 (18%), by 1.12 eV at most, and only a higher one for 25. It found one for 1 of the 2 that had none.", "In 14 random cases with no spin in the narrower cells, VASP's r²SCAN+rVV10 gave the saddles' heights over their two ends within 0.008 eV of this program's on average (1.0% of their mean size), and 0.04 eV at worst."], "search": "The learned potential PET-MAD relaxed 68 starts, and then 32 changes to the lowest. Some were set aside, as a spectator rose out of contact with the slab (8 starts); a spectator broke up (7 starts). Another learned potential relaxed the lowest again. DFT relaxed 4 of the proposed structures.", "reaction": "CH3(g) → CH3*", "its_energy_eV": {"covered": {"rev-vdW-DF2": -2.88, "r²SCAN+rVV10": -2.88, "optB88-vdW": -2.88, "RPBE": -2.3, "range": "0.58 eV, 21% of their mean size (0.00 eV without RPBE)", "signs": "agree"}, "clean": {"rev-vdW-DF2": -2.84, "r²SCAN+rVV10": -2.8, "optB88-vdW": -2.82, "RPBE": -2.48}}, "rise_from_the_clean_face_eV": {"rev-vdW-DF2": -0.04, "r²SCAN+rVV10": -0.08, "optB88-vdW": -0.06, "RPBE": 0.19, "range": "0.27 eV, of values near zero (0.04 eV without RPBE)", "signs": "differ, but only by RPBE's"}, "in_rev-vdW-DF2": {"bonded": "C to 1 Si", "bonded_on_the_clean_face": "C to 1 Si", "bonds_to_the_slab_Å": {"C1–Si(s)": [1.9]}, "own_bonds_Å": {"C1–H2": 1.1, "C1–H3": 1.1, "C1–H4": 1.1}, "bader_charge_e": -0.59, "bader_charges_e": {"C1": -0.7, "H2": 0.04, "H3": 0.03, "H4": 0.04}, "work_function_eV": {"the_layer_alone": 4.92, "with_it": 4.87}, "to_the_nearest_spectators_Å": ["H4–F(l) 2.57", "H2–F(l) 2.83", "C1–F(l) 3.03"], "structure_Å": "C1 0.00 0.00 1.91; H2 0.77 0.64 2.36; H3 -0.99 0.34 2.25; H4 0.14 -1.03 2.26; Si(s) 0.09 0.06 0.01; F(l) -1.18 -3.23 2.45; F(l) 3.02 2.14 3.20; F(l) 2.82 -1.08 1.78"}, "doubts": ["Some of these results are doubtful; see the notes after them."], "notes_on_the_results": {"doubts": ["CH3*, with the layer, moves an atom of the slab by about 0.87 Å, so it doesn't simply lie on the face as that was cut.", "In rev-vdW-DF2 2 of 4 starts of CH3* didn't stay as they were. The lowest of those bonded to a spectator, or changed or pushed off one, 0.14 eV above the given state."]}, "run_times": ["a search for a fragment's layers with the learned potential PET-MAD (112 atoms): 2,084 s on 16 vCPUs (AMD EPYC).", "anneals by molecular dynamics, and relaxations with a learned potential, and not DFT (104 atoms): 115 s on one shared H100.", "relaxations with a learned potential, and not DFT, 2 runs (104 to 108 atoms): 1 to 2 s each on one shared H100.", "rev-vdW-DF2 relaxation of a slab in our DFT code, 9 runs (104 to 108 atoms): 101 to 426 s each on 16 vCPUs (AMD EPYC).", "rev-vdW-DF2 single point on a slab in our DFT code, with a search for lower electronic states, 5 runs (104 to 108 atoms): 20 to 508 s each on 16 vCPUs (AMD EPYC, Intel Xeon).", "a search for a fragment's poses with the learned potential PET-MAD (88 atoms): 159 s on 16 vCPUs (AMD EPYC).", "a search for a fragment's poses among spectators with the learned potential PET-MAD (108 atoms): 569 s on 16 vCPUs (Intel Xeon).", "r²SCAN+rVV10 single point on a slab in our DFT code, with a search for lower electronic states, 3 runs (104 to 108 atoms): 154 to 327 s each on 16 vCPUs (AMD EPYC, Intel Xeon).", "optB88-vdW single point on a slab in our DFT code, with a search for lower electronic states, 3 runs (104 to 108 atoms): 47 to 57 s each on 16 vCPUs (AMD EPYC).", "RPBE single point on a slab in our DFT code, with a search for lower electronic states, 3 runs (104 to 108 atoms): 38 to 51 s each on 16 vCPUs (AMD EPYC, Intel Xeon).", "rev-vdW-DF2 force constants of an adsorbate by finite differences in our DFT code (108 atoms): 300 s on 16 vCPUs (AMD EPYC)."]}